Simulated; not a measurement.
{"formula": "Ba4IrAu", "space_group": "I4/mcm", "property": "Mössbauer parameters", "of": {"nucleus": "197Au"}, "method": {"name": "r²SCAN", "program": "dft", "known_error": "Those of linear gold(I) were 11 to 38% too small, and those of square-planar gold(III) up to 1.9 mm/s off, most of all where the measured one is near zero."}, "notes": ["Spin–orbit coupling is left out, which can move the gradients at and beside Ir and Au. In our tests it moved some heavy elements' by next to nothing, and Bi's in Bi₂Se₃ by over half.", "The line was fitted to shifts from −1.47 to +2.45 mm/s, so one outside that range may be further off."], "structure": {"cell": {"a": 7.72, "c": 15.591}, "sites": [["Ba", "16l", 0.2247, 0.7247, 0.1184], ["Ir", "4d", 0, 0.5, 0], ["Au", "4a", 0, 0, 0.25]], "relaxed_in": "r²SCAN", "starting_structure": "a calculated one from the Alexandria database"}, "values": {"sites": {"Au": {"isomer_shift_mm_per_s": null, "quadrupole_splitting_mm_per_s": -0.1, "Vzz_1e21_V_per_m2": -0.92, "asymmetry": 0, "Vzz_axis": "along c"}}}, "ground_state": {"method": "r²SCAN", "program": "dft", "energy_above_hull_meV_per_atom": null, "magnetic_order": "none"}, "notes_on_the_results": {"notes": ["The parameters are for atoms at rest. Velocities are for the γ ray of 77.3 keV. The splitting has the sign of eQVzz, for the ground level's tabulated quadrupole moment Q of +547 mb (Stone, IAEA, INDC(NDS)-0833, 2021).", "At Au the isomer shift comes out as +7.69 mm/s.", "At Au, a coarser mesh of k-points changes the quadrupole splitting by 0.01 mm/s.", "By Löwdin's projections in the DFT code, Au's d orbitals hold 9.70 electrons, and dxy + dx²−y² − (dxz + dyz)/2 − dz² is +0.01, with z along the axis of Vzz. These counts move charge from anions to cations, so they compare only between sites with like neighbours, and to about 0.03 electron. A positive imbalance makes Vzz more positive, but uneven p orbitals, which aren't counted, often outweigh it.", "The isomer shift is against a source in Pt, from the density at the nucleus by a straight line that is fitted to the measured shifts of 12 sites. It misses those by nearly a fifth of their range, so the shift isn't given as a value.", "The remaining notes are on the crystal's structure and ground state.", "We don't give the energy above the hull, which is in doubt."]}, "run_times": {"this_property": ["r²SCAN single point with electric field gradients (12 atoms, 392 k-points): 28 s on 4 vCPUs (Intel Xeon).", "r²SCAN single point with electric field gradients on a coarser k-mesh as a check (12 atoms, 200 k-points): 23 s on 4 vCPUs (Intel Xeon).", "r²SCAN single point (12 atoms, 200 k-points): 58 s on 4 vCPUs (Intel Xeon).", "Together these used 7.3 vCPU-minutes."]}}